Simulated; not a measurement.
{"formula": "HgIn4As4Se", "space_group": "R3m", "property": "phonon spectrum", "method": {"name": "harmonic phonons by finite displacements in r²SCAN+rVV10", "program": "The DFT code for the forces and phonopy 4.13 for the dynamical matrices, with our own scripts for the force constants, their interpolation and the sums", "known_error": "In our tests on crystals that r²SCAN makes metals without moments, the entropy at 298 K was typically 2% from the measured one and at worst 13% too low (13 crystals), the highest optical frequency at Γ, without any longitudinal shift, typically 4% and at worst 14% (14), and the zone's boundary wasn't tested. Those tests had phonopy's usual interpolation, and not this one, which hasn't been tested against measurement. It's least sure for the softest sound waves, which it can make too stiff or too soft, and so for the displacements, above all in layers, chains or molecules."}, "notes": ["The force constants are from frozen waves at 4 distinct wavevectors, on a superlattice that is at least 8 Å across. The softest waves were calculated again with more k-points.", "The electrons are smeared by 0.15 eV, which weakens any anomaly that comes from the Fermi surface.", "On a superlattice under 10 Å across the displacements may be off by 5% or more, since it has few of the long waves on which they rest.", "The sums over the modes are given whether or not the crystal survives to each temperature, and leave out anharmonicity, thermal expansion and the electrons' part.", "The k-points can move a metal's low modes far: in our tests a denser mesh raised one by half in one metal, and made a large imaginary one real in another.", "An instability that the Fermi surface causes between the calculated wavevectors could be missed, as could a weak one to a uniform strain.", "The Debye temperature is that of a Debye spectrum with the same mean frequency, and can lie far from the usual one, which rests on the sound waves.", "Wavevectors q are in the reciprocal axes of the conventional cell.", "The values leave out spin–orbit coupling."], "caution": "Some of these results are doubtful; see the notes after them.", "structure": {"cell": {"a": 4.304, "c": 52.931}, "sites": [["Hg", "3a", 0, 0, 0], ["In", "3a", 0, 0, 0.1972], ["In", "3a", 0, 0, 0.3978], ["In", "3a", 0, 0, 0.5965], ["In", "3a", 0, 0, 0.7975], ["As", "3a", 0, 0, 0.0483], ["As", "3a", 0, 0, 0.2471], ["As", "3a", 0, 0, 0.4477], ["As", "3a", 0, 0, 0.8474], ["Se", "3a", 0, 0, 0.6458]], "relaxed_in": "r²SCAN+rVV10", "starting_structure": "a calculated one, made by putting other elements into a structure from the Materials Project or the Crystallography Open Database and relaxing it with the learned potential PET-OMat"}, "values": {"has_imaginary_modes": false, "highest_frequency_cm-1": 231, "optical_frequencies_at_gamma_cm-1": [20, 20, 29, 29, 35, 35, 41, 41, 71, 80, 120, 120, 120, 140, 200, 209, 212, 213, 213, 214, 214, 216, 216, 217, 217, 223, 227], "frequencies_at_zone_boundary_cm-1": {"q = (0, 0, 3/2)": [15, 15, 17, 17, 26, 26, 37, 37, 38, 41, 41, 41, 98, 114, 120, 120, 141, 205, 211, 213, 213, 214, 214, 217, 217, 217, 217, 221, 227, 230], "q = (1/2, 0, 1/2)": [17, 33, 39, 42, 48, 50, 52, 56, 61, 66, 97, 135, 136, 146, 151, 156, 166, 192, 198, 199, 205, 209, 214, 215, 215, 217, 218, 218, 221, 222], "q = (0, 1/2, 1)": [17, 34, 41, 44, 45, 50, 52, 53, 61, 66, 98, 136, 139, 143, 145, 162, 163, 192, 198, 200, 202, 211, 214, 215, 215, 217, 218, 218, 221, 222]}, "dispersion_cm-1": {"(ζ, 0, 0)": {"ζ = 0": [0, 0, 0, 20, 20, 29, 29, 35, 35, 41, 41, 71, 80, 120, 120, 120, 140, 200, 209, 212, 213, 213, 214, 214, 216, 216, 217, 217, 223, 227], "ζ = 3/4*": [19, 32, 34, 36, 40, 46, 47, 50, 62, 76, 83, 97, 112, 125, 129, 140, 144, 194, 201, 209, 212, 214, 214, 215, 217, 217, 218, 220, 222, 223], "ζ = 3/2": [17, 34, 41, 44, 45, 50, 52, 53, 61, 66, 98, 136, 139, 143, 145, 162, 163, 192, 198, 200, 202, 211, 214, 215, 215, 217, 218, 218, 221, 222]}, "(ζ, ζ, 0)": {"ζ = 0": [0, 0, 0, 20, 20, 29, 29, 35, 35, 41, 41, 71, 80, 120, 120, 120, 140, 200, 209, 212, 213, 213, 214, 214, 216, 216, 217, 217, 223, 227], "ζ = 1/3*": [28, 31, 41, 51, 51, 57, 83, 84, 87, 87, 99, 134, 142, 144, 144, 152, 153, 187, 192, 193, 194, 208, 212, 215, 216, 216, 221, 222, 225, 225], "ζ = 1/2": [17, 34, 41, 44, 45, 50, 52, 53, 61, 66, 98, 136, 139, 143, 145, 162, 163, 192, 198, 200, 202, 211, 214, 215, 215, 217, 218, 218, 221, 222]}, "(0, 0, ζ)": {"ζ = 0": [0, 0, 0, 20, 20, 29, 29, 35, 35, 41, 41, 71, 80, 120, 120, 120, 140, 200, 209, 212, 213, 213, 214, 214, 216, 216, 217, 217, 223, 227], "ζ = 3/4*": [9, 9, 19, 19, 19, 27, 27, 36, 36, 41, 41, 58, 90, 118, 120, 120, 140, 204, 209, 213, 213, 214, 214, 216, 217, 217, 217, 217, 222, 231], "ζ = 3/2": [15, 15, 17, 17, 26, 26, 37, 37, 38, 41, 41, 41, 98, 114, 120, 120, 141, 205, 211, 213, 213, 214, 214, 217, 217, 217, 217, 221, 227, 230]}}, "density_of_states": {"bin_width_cm-1": 20, "percent_of_modes": [1, 10, 14, 8, 4, 2, 8, 8, 1, 7, 28, 9]}, "mean_frequency_cm-1": 138, "mean_frequency_by_element_cm-1": {"Hg": 59, "In": 122, "As": 172, "Se": 141}, "debye_temperature_of_the_mean_frequency_K": 264, "widest_gap_cm-1": 21, "branch_groups": [{"branches": 17, "range_cm-1": [0, 166], "kinetic_energy_percent": {"In": 50, "As": 20, "Hg": 17, "Se": 13}}, {"branches": 13, "range_cm-1": [187, 231], "kinetic_energy_percent": {"As": 67, "In": 27}}], "zero_point_energy_meV_per_atom": 25.6, "vibrational_free_energy_meV_per_atom": {"50 K": 24, "100 K": 17, "200 K": -9, "298 K": -46, "600 K": -204, "1000 K": -472}, "vibrational_entropy_J_per_K_mol_atoms": {"50 K": 7.9, "100 K": 17.5, "200 K": 31.7, "298 K": 41.0, "600 K": 58.0, "1000 K": 70.6}, "isochoric_heat_capacity_J_per_K_mol_atoms": {"50 K": 10.1, "100 K": 17.6, "200 K": 22.6, "298 K": 23.8, "600 K": 24.7, "1000 K": 24.8}, "isochoric_specific_heat_at_298_K_J_per_g_K": 0.229, "mean_on_site_force_constant_N_per_m": {"Hg": 68, "In": 133, "As": 151, "Se": 104}, "rms_displacement_along_one_axis_at_298_K_Å": {"Hg": 0.187, "In": 0.121, "As": 0.114, "Se": 0.138}, "rms_displacement_along_one_axis_at_0_K_Å": {"Hg": 0.048, "In": 0.043, "As": 0.044, "Se": 0.046}, "rms_displacement_by_axis_at_298_K_Å": {"Hg": {"c": 0.15, "perpendicular to c": 0.203}, "In": {"c": 0.123, "perpendicular to c": 0.12}, "As": {"c": 0.117, "perpendicular to c": 0.113}, "Se": {"c": 0.118, "perpendicular to c": 0.146}}}, "ground_state": {"method": "r²SCAN+rVV10", "program": "dft", "energy_above_hull_meV_per_atom": 10, "magnetic_order": "none"}, "notes_on_the_results": {"notes": ["For the interpolation, each force constant is shared among its pair's periodic images, with weights that fall as the seventh power of their distance, and the shares are then adjusted to meet Born and Huang's conditions of rotational invariance and zero stress. That leaves the modes at the superlattice's own wavevectors as they were calculated.", "The zone's boundary is listed only where a wave doubles the cell. The softest mode there has 66% of its kinetic energy on Hg, 17% on Se and 10% on In, and moves the atoms mostly perpendicular to c. Hg moves furthest.", "It's calculated as a metal, without LO–TO splitting, so if the real crystal has a gap, the top of each band of modes may be too low.", "The dispersion's lines are in the reciprocal axes of the conventional cell, and run from Γ up to the wave that doubles the primitive cell. A point with * is interpolated, which is least sure for the lowest branches, and can make a real mode imaginary, or an imaginary one real. On a superlattice under 10 Å across, a low mode with * can be off by half or more, as one was in our test of HfVGe.", "The remaining notes are on the crystal's structure and ground state.", "The ground state's bands, in r²SCAN+rVV10, touch or overlap only slightly, and that functional can close a real gap."]}, "run_times": {"this_property": ["r²SCAN+rVV10 single point (10 atoms, 200 k-points): 45 s on 4 vCPUs (AMD EPYC).", "r²SCAN+rVV10 single point, 101 runs: from 16 s (10 atoms, 200 k-points) to 2.8 min (20 atoms, 392 k-points) on 16 vCPUs (AMD EPYC), summing to 2.1 h.", "phonopy, phonon spectrum and thermal properties from given force constants (10 atoms): 1 s on 4 vCPUs (AMD EPYC).", "phonopy, phonon spectrum and thermal properties from given force constants (10 atoms): 1 s on 1 vCPU (Intel Xeon).", "phonopy, phonon density of states from given force constants (10 atoms): 1 s on 1 vCPU (Intel Xeon).", "phonopy, phonon dispersion from given force constants (10 atoms): 1 s on 1 vCPU (Intel Xeon).", "Together these used 33 vCPU-hours."]}}